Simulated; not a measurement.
{"formula": "Mg3Pt3CuZn2", "space_group": "P-62m", "property": "Bader charges", "method": {"name": "r²SCAN, with Bader's analysis of the density", "program": "our DFT code", "known_error": "In our tests on over 100 crystals, our DFT code's and VASP's mean charges of an element differed by 0.01 e in the median, and by about 0.3 e at most, in perchlorates, where our DFT code's match a calculation with all the electrons."}, "notes": ["A Bader charge is not an oxidation state: in a salt it's usually smaller, and in an alloy it also counts how the atoms share the space.", "Our own script averages the atoms' charges, and gives any maximum of the density on a bond between two like atoms of a non-metal or metalloid to those atoms.", "Electrons between the atoms, as in an electride, count as an atom's unless the density has a maximum there.", "The values leave out spin–orbit coupling."], "structure": {"cell": {"a": 7.364, "c": 2.832}, "sites": [["Mg", "3f", 0.2913, 0, 0], ["Pt", "3g", 0.6305, 0, 0.5], ["Cu", "1b", 0, 0, 0.5], ["Zn", "2c", "1/3", "2/3", 0]], "relaxed_in": "r²SCAN", "starting_structure": "a calculated one from the Alexandria database"}, "values": {"mean_charges_e": {"Mg": 1.6, "Pt": -1.5, "Cu": -0.78, "Zn": 0.24}, "mean_basin_volumes_Å3": {"Mg": 5.3, "Pt": 24.6, "Cu": 17.2, "Zn": 13.0}}, "ground_state": {"method": "r²SCAN", "program": "our DFT code", "energy_above_hull_meV_per_atom": 77, "magnetic_order": "none"}, "run_times": {"this_property": ["Our DFT code, r²SCAN single point with Bader charges (9 atoms, 833 k-points): 16 s on 4 vCPUs (AMD EPYC)."]}}